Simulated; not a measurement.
{"property": "adsorption energy beyond DFT", "adsorbate": "HfCl4", "adsorbate_name": "hafnium tetrachloride", "adsorbate_formula": "Cl4Hf", "surface": "bare Ta(110)", "series": ["Adsorption of compounds of Hf on bare Ta(110), changing the ligands", "Adsorption of the compounds MCl4 on bare Ta(110), changing the central atom M", "Adsorption of HfCl4 on the close-packed faces of bare metals, changing the metal"], "definition": "The energy of the slab with one adsorbate, less those of the relaxed clean slab and the free adsorbate, so that a negative one means binding. It has no zero-point, thermal or spin–orbit term.", "slab": "The slab was cut from the bulk crystal, with 4 atomic layers. The lowest 2 are held at the bulk's places. Its cell has 64 Ta, and one adsorbate on one side, which is 0.81 per nm².", "structures": "A value beyond DFT is from single points on r²SCAN+rVV10's lattice and structures, and not at its own minimum. The structure with the adsorbate is the lowest found in which it stays whole, from poses that learned potentials proposed. Its Hf is bonded to 2 Ta of the surface; 2 of its Cl are each bonded to 1 Ta of the surface; 2 of its Cl are each bonded to 3 Ta of the surface.", "methods": {"RPA": "Exact exchange and the RPA's correlation on PBEsol's orbitals, with PAW, cutoffs of 570 eV for the orbitals and 200 eV for the response, and the DFT code's own corrections for that cutoff and for the mesh. It takes the whole slab, without spin, in a cell 22 Å high, with a shifted 2×2 mesh, and the free adsorbate in a box. The slab has Fermi–Dirac smearing of 0.1 eV.", "the functionals": "Plane-wave PAW DFT, with a dipole correction and Gaussian smearing of 0.2 eV, extrapolated to none. r²SCAN+rVV10 relaxed the slabs at a cutoff of 570 eV with a shifted 3×3 mesh. rev-vdW-DF2 and vdW-DF2 each relaxed the lowest structure and its references again, with no search of its own (so a looser form may be lower in it) and with the slab scaled to its own lattice, at 510 eV (570 for vdW-DF2). The free adsorbate is in a box, at Γ with 0.01 eV of smearing. The DFT code's cutoffs are the middle of a smooth edge, and its single points have its search for lower electronic states. The slab's runs have no spin."}, "known_errors": {"beyond DFT": "This sort of face and adsorbate is unchecked against measurements. Against 16 measured energies of NH₃ and small organic molecules on Cu, Ag, Au and Pt, RPA erred by 0.12 eV (18%) on average, and missed our marks for changes between like cases; r²SCAN+rVV10 erred by 0.22 eV (31%) in the same cases. In tests of convergence alone, a finer mesh or a higher response cutoff moved the RPA by 0.01 eV (1%) on average.", "the functionals": "Against 16 measured energies of NH₃ and small organic molecules on Cu, Ag, Au and Pt, r²SCAN+rVV10 failed our check. It missed them by 0.22 eV on average (31% of their mean), always binding too strongly, and changes between like cases by 0.22 eV (42%). The other methods' errors in the energies were 11% in rev-vdW-DF2, 34% in vdW-DF2 and 55% in RPBE (4 cases). None of those adsorbates had Cl or Hf. Against the RPA on its own structures, on Cu, Ru, Mo and TiN, r²SCAN+rVV10 bound molecules more strongly by 0.42 eV on average (44%, in 38 cases), and atoms and radicals by 0.45 eV (12%, in 17). rev-vdW-DF2 did so by 21% and 13%. In 70 random cases, two searches that were at least as thorough as this one differed by over 0.05 eV in five (by up to 1.2 eV, or about 50%), and in a sixth only one of them found a minimum with the molecule whole. So a lower structure is missed in a few per cent or more. In 25 cases, 1.3 to 2 times the area moved the energy by 0.02 eV on average (1%), and 0.19 at most. On ten metallic faces two more held layers moved CO's and O's energies by 0.06 eV on average (2%), and by 0.13 at most."}, "doubts": ["Some of these results are doubtful; see the notes after them."], "adsorption_energy_eV": {"RPA": -2.86, "r²SCAN+rVV10": -3.45, "rev-vdW-DF2": -2.89, "vdW-DF2": -1.59}, "agreement": "All the methods agree on the sign.", "structure": {"about": "In Å, from the slab's nearest atom, with z along the outward normal.", "cell_ang": [[11.41, 0.0, 0.0], [-3.803, 10.757, 0.0], [0.0, 0.0, 28.0]], "adsorbate": ["Hf 0.50 2.65 2.02", "Cl -2.17 3.54 1.71", "Cl 0.17 0.27 2.57", "Cl 3.17 1.76 1.71", "Cl 0.84 5.03 2.57"], "nearest_atoms_of_the_slab": ["Ta 0.00 0.00 0.00", "Ta 1.01 5.29 0.00", "Ta 1.89 2.68 -0.37", "Ta -0.88 2.62 -0.37", "Ta -3.83 2.64 -0.20", "Ta -1.91 5.40 -0.22", "Ta 4.84 2.66 -0.20", "Ta 2.92 -0.11 -0.22", "Ta -4.78 5.35 -0.29", "Ta 5.79 -0.06 -0.29"]}, "notes_on_the_results": {"doubts": ["It counts as whole, but has 2 Hf–Cl bonds stretched by over 18%, and so has gone part of the way to a reaction."]}, "run_times": ["the RPA on PBEsol's orbitals, in the DFT code, 2 runs (64 to 69 atoms): 235 to 248 s each on one H200.", "the RPA on PBEsol's orbitals, for the free adsorbate, in the DFT code (5 atoms): 23 s on one H100."]}